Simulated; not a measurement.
{"formula": "Sc3MgCo2", "space_group": "P4/mmm", "property": "magnetocrystalline anisotropy and orbital moments", "method": {"name": "r²SCAN with spin–orbit coupling, in the projected form, by second variation, summed by tetrahedra", "program": "dft", "known_error": "On 20 ferromagnetic metals in our tests, given their measured structures and orders, it had the measured easy direction for 16 and the anisotropy constant within a factor of two for 10, but another order can reverse its sign. r²SCAN has no unique form for spins that can tilt. On 60 random magnets with small cells, in the DFT code but with smearing, older PAW data and coarser k-meshes, the spin–orbit part in its multicollinear form, which we trust less, differed from the projected form's by a median of 21%, and had the other sign for 6. In the projected form, second variation came within 10% of self-consistent runs for 56 of the 58 of those that had both."}, "notes": ["The anisotropy is for 0 K, and includes the dipolar energy. We haven't tested the orbital moments against measurements.", "An element's sites are numbered as they come in the structure.", "The remaining notes are on the crystal's structure and ground state.", "r²SCAN can give a metal moments that are too large, or that the real one lacks, and can choose the wrong order."], "structure": {"cell": {"a": 3.174, "c": 10.942}, "sites": [["Sc", "1a", 0, 0, 0], ["Sc", "2g", 0, 0, 0.2819], ["Mg", "1d", 0.5, 0.5, 0.5], ["Co", "2h", 0.5, 0.5, 0.1486]], "relaxed_in": "r²SCAN", "starting_structure": "a calculated one, made by putting other elements into a structure from the Materials Project or the Crystallography Open Database and relaxing it with the learned potential PET-OMat"}, "values": {"anisotropy_constant_MJ_per_m3": -0.04, "anisotropy_energy_meV_per_magnetic_atom": -0.014, "easy_plane_at_right_angles_to": "c", "direction_is_clear_of_the_k_point_error": true, "spin_magnetisation_T": 0.11, "orbital_moments_μB": {"spins along c": {"Sc1": -0.009, "Sc2": -0.007, "Co": 0.044}, "spins along a": {"Sc1": -0.009, "Sc2": -0.005, "Co": 0.046}}}, "ground_state": {"method": "r²SCAN", "program": "dft", "energy_above_hull_meV_per_atom": 0, "magnetic_order": "ferromagnetic"}, "notes_on_the_results": {"notes": ["Spin–orbit coupling is added to the collinear state by second variation. In r²SCAN the spin moments within atomic spheres are Sc1 −0.33, Sc2 −0.21, Mg 0.04, Co 1.34 μB. The magnetic atoms are taken to be those of Co.", "The spins lie in the plane at right angles to c. Along c they cost 0.0138 meV per magnetic atom more, so K = −0.040 MJ/m³, to within about 0.002 from the k-points and how they are summed.", "In meV per magnetic atom, the energy along a less that along c is made of −0.0106 from spin–orbit coupling in second variation with smearing, +0.0000 from removing the smearing and −0.0032 from the dipolar fields between the atoms (without a sample's shape). Half the change in each element's spin–orbit energy is Sc −0.0012, Mg −0.0001, Co −0.0093. That splits what two elements cause together equally between them, and would add up to the first part if second order were exact.", "Orbital moments are means over a site's atoms, projected on orthogonalised (Löwdin) atomic orbitals, in second variation, and positive where parallel to the atom's spin.", "The anisotropy field 2|K|/M would be 0.88 T, but no field, magnetic hardness or energy product is given as a value where μ₀M is under 0.2 T.", "The dipolar part is summed over the spin density of the run without spin–orbit coupling. It leaves out each atom's field on itself, taking an atom to be all the points that lie nearest to it. With touching spheres as the atoms, it would be −0.0036 meV per magnetic atom, in place of −0.0032.", "In its projected form, r²SCAN sees the spin density only along the direction that is being tested, so a tilt of the spins away from that direction has no exchange field.", "The finest k-mesh has 3,456 points. The directions' energies are summed on it by tetrahedra, which have no smearing but converge more slowly with the k-mesh. The density, the spin and orbital moments and the elements' shares have a Gaussian smearing of 0.1 eV. The PAW data and the cutoff, of 561 eV, are the defaults of the DFT code."]}, "run_times": {"this_property": ["r²SCAN single point (6 atoms, 432 k-points, spin-polarised): 37 s on 4 vCPUs (Intel Xeon).", "NumPy and SciPy, dipolar sum over the spin density: 6 s on 4 vCPUs (Intel Xeon).", "r²SCAN single point with force-theorem magnetic anisotropy, continued from the converged state (6 atoms, 432 k-points, 3,456-point k-mesh for the non-self-consistent bands, spin-polarised): 3.7 min on 4 vCPUs (Intel Xeon).", "Together these used 18 vCPU-minutes."]}}